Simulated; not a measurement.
{"formula": "Ba2Cu3ScO6", "space_group": "P4/mmm", "property": "magnetic ordering temperature, exchange couplings and magnons", "method": {"name": "r²SCAN linear response, with a classical Monte Carlo", "program": "The DFT code and UppASD 6.0.2"}, "notes": ["The spins are turned slightly, with all the electrons free to relax, and the energy is mapped on E = −Σ J e·e over pairs of unit vectors, so a positive J favours parallel spins.", "The magnons are from linear spin-wave theory without anisotropy.", "The response leaves out the U with which the crystal was relaxed.", "The Curie–Weiss temperature is much rougher than an ordering temperature, and can have the wrong sign where couplings compete.", "A coupling's neighbours are the number of such pairs that an atom of its first site has, on average.", "With the same couplings, quantum spins S would have mean-field and Curie–Weiss temperatures (S + 1)/S times as large as these classical ones.", "An element's sites are numbered as they come in the structure.", "The remaining notes are on the crystal's structure and ground state.", "In our tests on ten oxides and oxychlorides of divalent Cu, the gap in r²SCAN with a U missed measured ones by 0.4 eV on average, and was from 1.0 too narrow to 0.4 too wide.", "r²SCAN+U can choose the wrong magnetic order, or give one to a crystal that really has none."], "caution": "Some of these results are doubtful; see the notes after them.", "values": {"neel_temperature_K": 259, "mean_field_temperature_K": 430, "curie_weiss_temperature_K": -345, "model_keeps_the_order": true, "magnon_bandwidth_meV": 479, "fastest_magnon_speed_km_per_s": 150, "slowest_magnon_speed_km_per_s": 5.9, "mean_spins_with_what_they_induce_μB": {"Cu2": 0.63}, "chief_couplings": [{"pair": "Cu2–Cu2", "distance_Å": 3.01, "neighbours": 1, "spins": "opposed", "J_meV": -3.7}, {"pair": "Cu2–Cu2", "distance_Å": 3.79, "neighbours": 4, "spins": "opposed", "J_meV": -21.0}, {"pair": "Cu2–Cu2", "distance_Å": 4.84, "neighbours": 4, "spins": "parallel", "J_meV": 0.6}, {"pair": "Cu2–Cu2", "distance_Å": 5.37, "neighbours": 4, "spins": "parallel", "J_meV": 5.9}, {"pair": "Cu2–Cu2", "distance_Å": 7.59, "neighbours": 4, "spins": "parallel", "J_meV": -4.7}, {"pair": "Cu2–Cu2", "distance_Å": 8.48, "neighbours": 8, "spins": "opposed", "J_meV": -1.3}, {"pair": "Cu2–Cu2", "distance_Å": 10.73, "neighbours": 4, "spins": "parallel", "J_meV": 1.7}]}, "structure": {"cell": {"a": 3.794, "c": 11.856}, "sites": [["Ba", "2g", 0, 0, 0.1986], ["Cu", "1c", 0.5, 0.5, 0], ["Cu", "2h", 0.5, 0.5, 0.373], ["Sc", "1b", 0, 0, 0.5], ["O", "2h", 0.5, 0.5, 0.1529], ["O", "4i", 0, 0.5, 0.3886]], "relaxed_in": "r²SCAN+U (U = 3 eV on Cu)", "starting_structure": "a calculated one from the Alexandria database"}, "ground_state": {"method": "r²SCAN+U", "program": "dft", "energy_above_hull_meV_per_atom": 64, "magnetic_order": "antiferromagnetic"}, "notes_on_the_results": {"notes": ["In this calculation it is an insulator, with a gap of 0.48 eV. That is judged on a k-mesh, between whose points so narrow a gap may close.", "All of one atom's couplings add up to: Cu2 +111 meV. In such a sum each counts as positive where it favours this order. The model fades them out between 7 and 14 Å, and each sum is of the faded ones, though the chief couplings are given whole. In the model, parallel spins lie 100 meV per spin above this order, with the structure held.", "In the model this order is stable against every small turn, so no spiral, canting or other order lies lower.", "In one direction its order has next to no stiffness, since its layers or chains are hardly coupled or since couplings cancel, and a lone layer or chain of such spins never quite orders. So the Monte Carlo's figure is only an estimate: the temperature at which the order spreads across the finite sample that was simulated, or across one of its layers. Whether and where the real crystal orders would depend on its anisotropy and on quantum fluctuations, which are left out.", "The response is on a k-mesh of 72 points, with a smearing of 0.05 eV.", "On Cu, r²SCAN's magnons are probably too high, as Sr₂CuO₂Cl₂'s are by nearly half."]}, "run_times": {"this_property": ["r²SCAN single point (24 atoms, 75 k-points, spin-polarised, light settings): 50 s on 4 vCPUs (AMD EPYC).", "r²SCAN single point with exchange couplings (24 atoms, 72 k-points, spin-polarised): 3.9 min on 16 vCPUs (Intel Xeon).", "UppASD, classical Heisenberg Monte Carlo temperature scan with the model's ground state and spin waves (4 spins and 248 couplings per cell, supercells of some thousands of spins): 3.5 min on 2 vCPUs (AMD EPYC).", "Together these used 72 vCPU-minutes."]}}